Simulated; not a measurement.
{"reaction": "AuMe3(NMe3) → AuMe3 + NMe3", "what": "Loss of NMe3 from trimethyl(trimethylamine)gold as a neutral molecule, in the gas", "ligands": {"Me": "methyl", "NMe3": "trimethylamine"}, "about": "Each species is calculated as one uncharged molecule in vacuum, in its lowest form found, whatever its form in a real solid, liquid or vapour. Molecules are chosen to fill series, and some have never been made.", "series": ["Loss of NMe3 from MMe3(NMe3) as a neutral molecule, in the gas", "Loss of L from AuMe3L as a neutral molecule, in the gas"], "method": {"program": "The DFT code, in Gaussian basis sets, with all electrons and scalar relativity (X2C).", "structures": "Shapes, conformers and spins were searched with the learned potential OrbMol-v2. The lowest few of each spin were then relaxed in PBE0-D3(BJ), which also gave the harmonic vibrations. That used x2c-TZVPPall on C and H, and the energies' basis on other atoms.", "energies": "Single points on those structures, each with a search for lower electronic states, in x2c-TZVPPall (quadruple zeta from K on) with added diffuse functions, and with no counterpoise correction. Open shells are unrestricted, and so is a singlet where that lowers it. Each species has the spin that is lowest in ωB97M-V, which is the main method. ωB97M(2) is a double hybrid. Its second-order term can fail badly for a partly filled d shell, above all in the first row.", "CCSD(T)": "On restricted Hartree–Fock orbitals, in x2c-TZVPPall, plus MP2's change on going to x2c-QZVPPall with added diffuse functions. Hf to Hg instead have cc-pwCVTZ-PP and cc-pwCVQZ-PP, with core potentials. The valence is correlated, with any shells just under it, and the rest is frozen. It isn't extrapolated to a complete basis.", "thermal_terms": "An ideal gas at 1 bar, of rigid rotors with PBE0-D3(BJ)'s unscaled harmonic vibrations. The entropy of modes under about 100 cm⁻¹ is damped by Grimme's formula. Only one conformer counts, so entropies and free energies of floppy molecules are rough. All the methods share these terms, and the spin–orbit shift.", "charges_and_bond_orders": "Intrinsic charges and spin populations come from the DFT code's own form of intrinsic atomic orbitals, and bond orders are Wiberg–Mayer indices in similar orbitals.", "spin_orbit_coupling": "Its shift is that of self-consistent two-component PBE0, in a triple-zeta basis with spin–orbit core potentials on heavy atoms. A light degenerate radical has its first-order lowering instead, and a free F, Cl or Br atom has its hydride's shift plus that lowering (an atom's from the DFT code's built-in PBE atom)."}, "check_against_measurements": "On 25 measured binding enthalpies of neutral ligands (mostly CO on transition metals, and amines and ethers on group 13), ωB97M-V is off by a mean of 13 kJ/mol (12%), and misses the marks that were set beforehand. Its changes between like molecules are 52% off, and 23 of the 27 clear ones have the right sign. The other methods' mean errors are PBE0-D3(BJ) 14% (a miss), r²SCAN-D4 17% (a miss), ωB97M(2) 27% (a miss), CCSD(T) 9.9% on 18. CCSD(T)'s leaves out 2 cases with a free Cu atom or opposed spins, withheld by a rule made after this check showed that such values can be far off.", "check_of_the_search": "Of 139 random reactions that were searched again, with 2.5 times the effort and other random starts, 0 of 263 species and 2 of 32 saddles came out over 4 kJ/mol lower. The largest fall in a barrier was 41 kJ/mol (13%). The reaction enthalpies moved by a mean of 0.1 kJ/mol (0.04%). That leaves out 1 whose repeat hadn't ended.", "products_less_reactants": {"enthalpy_at_298_K_kJ_per_mol": {"ωB97M-V": 119.5, "PBE0-D3(BJ)": 111.9, "r²SCAN-D4": 114.9, "ωB97M(2)": 129.1, "CCSD(T)": 124.3}, "agreement": "The 5 values agree on its sign. They span 17 kJ/mol, or 14% of ωB97M-V's.", "its_parts_kJ_per_mol": {"ωB97M-V electronic energy": 132.4, "spin–orbit shift": -1.1, "PBE0-D3(BJ) zero-point energy": -14.9, "heating to 298 K": 3.0}, "PBE0-D3(BJ)_entropy_at_298_K_J_per_mol_K": 178, "ωB97M-V_Gibbs_energy_at_1_bar_kJ_per_mol": {"298 K": 66, "500 K": 31, "700 K": -3}, "D3(BJ)_dispersion's_part_of_PBE0's_value_kJ_per_mol": 23.9}, "the_broken_bond_in_PBE0-D3(BJ)": {"ligand": "NMe3", "distances_Å": {"Au–N": 2.253}, "bond_order": 0.21, "relaxed_force_constant_N_per_m": 105, "ligand's_intrinsic_charge_e": 0.19, "ligand's_Bader_charge_e": 0.19, "electronic_energy_to_part_the_unrelaxed_fragments_kJ_per_mol": 141, "their_relaxation_afterwards_kJ_per_mol": {"the rest": -11, "the ligand": -5}}, "ceilings_on_the_rate": {"method": "A rough ceiling, as no path was searched: the equilibrium constant, times the rate at which the two products would rejoin if every collision of hard spheres 5 Å across did so, and at most kT/h. A barrier to rejoining, a change of spin or the need to line up makes the real rate lower, perhaps by powers of ten. It's the forward rate alone, in the high-pressure limit, so a small molecule at a reactor's pressure can be far slower, and a surface far faster. The rates aren't checked against measurements, and an error of 10 kJ/mol changes one 8-fold at 300 °C. The methods share their entropies, whose error can be tenfold too, and isn't in the spread.", "200 °C": {"log10_of_the_rate_per_s": {"ωB97M-V": 5.8, "PBE0-D3(BJ)": 6.7, "r²SCAN-D4": 6.3, "ωB97M(2)": 4.8, "CCSD(T)": 5.3}, "spread_across_methods_in_powers_of_ten": 1.9, "in_ωB97M-V": {"set_by": "the products' parting", "ΔH_kJ_per_mol": 118, "log10_of_the_prefactor_of_exp(−ΔH/RT)_per_s": 18.8}}, "300 °C": {"log10_of_the_rate_per_s": {"ωB97M-V": 8.0, "PBE0-D3(BJ)": 8.7, "r²SCAN-D4": 8.5, "ωB97M(2)": 7.2, "CCSD(T)": 7.6}, "spread_across_methods_in_powers_of_ten": 1.6, "in_ωB97M-V": {"set_by": "the products' parting", "ΔH_kJ_per_mol": 116, "log10_of_the_prefactor_of_exp(−ΔH/RT)_per_s": 18.7}}, "400 °C": {"log10_of_the_rate_per_s": {"ωB97M-V": 9.6, "PBE0-D3(BJ)": 10.2, "r²SCAN-D4": 9.9, "ωB97M(2)": 8.8, "CCSD(T)": 9.2}, "spread_across_methods_in_powers_of_ten": 1.3, "in_ωB97M-V": {"set_by": "the products' parting", "ΔH_kJ_per_mol": 115, "log10_of_the_prefactor_of_exp(−ΔH/RT)_per_s": 18.5}}}, "species": [{"species": "AuMe3(NMe3)", "name": "trimethyl(trimethylamine)gold", "formula": "C6H18AuN", "spin": "singlet", "spins_tried": ["singlet", "triplet"], "starts_relaxed": {"by the learned potential": 46, "by DFT, until clearly higher": 4}, "in_PBE0-D3(BJ)": {"bonds_to_the_centre": [{"ligand": "Me", "count": 2, "distances_Å": {"Au–C": 2.103}, "bond_order": 0.49, "relaxed_force_constant_N_per_m": 207, "ligand's_intrinsic_charge_e": -0.47}, {"ligand": "Me", "count": 1, "distances_Å": {"Au–C": 2.024}, "bond_order": 0.73, "relaxed_force_constant_N_per_m": 270, "ligand's_intrinsic_charge_e": -0.21}, {"ligand": "NMe3", "count": 1, "distances_Å": {"Au–N": 2.253}, "bond_order": 0.21, "relaxed_force_constant_N_per_m": 105, "ligand's_intrinsic_charge_e": 0.19}], "angles_degrees": {"C–Au–C": [88, 89, 176], "C–Au–N": [91, 92, 179]}, "centre's_charge_e": {"intrinsic": 0.95, "Bader": 0.48}, "dipole_moment_D": 4.18, "highest_filled_level_eV": -6.06, "orbital_gap_eV": 5.66, "zero_point_energy_kJ_per_mol": 613.2, "entropy_at_298_K_J_per_mol_K": 483, "strongest_harmonic_infrared_bands_[cm⁻¹,km/mol]": [[501, 97], [3014, 143], [3023, 160], [3090, 67], [3124, 94]], "atoms_Å": "Au 0.000 0.000 0.000; C -0.108 -1.514 1.455; H -0.416 -2.462 1.012; H 0.866 -1.673 1.929; H -0.831 -1.280 2.245; C 0.184 -1.436 -1.415; H 0.908 -1.111 -2.160; H -0.788 -1.563 -1.894; H 0.498 -2.377 -0.969; C 0.035 1.413 -1.556; H -0.830 2.082 -1.493; H 0.939 2.028 -1.525; H -0.002 0.931 -2.534; C 0.594 1.236 2.769; N -0.178 1.599 1.577; C -1.598 1.696 1.922; C 0.294 2.904 1.111; H 0.242 0.290 3.167; H 1.645 1.135 2.502; H 0.491 2.015 3.535; H -1.952 0.732 2.281; H -1.754 2.454 2.700; H -2.166 1.973 1.035; H 0.190 3.647 1.911; H 1.342 2.832 0.826; H -0.279 3.222 0.246"}}, {"species": "AuMe3", "name": "trimethylgold", "formula": "C3H9Au", "spin": "singlet", "spins_tried": ["singlet", "triplet"], "starts_relaxed": {"by the learned potential": 22, "by DFT, until clearly higher": 2}, "in_PBE0-D3(BJ)": {"bonds_to_the_centre": [{"ligand": "Me", "count": 2, "distances_Å": {"Au–C": 2.084}, "bond_order": 0.49, "relaxed_force_constant_N_per_m": 219, "ligand's_intrinsic_charge_e": -0.46}, {"ligand": "Me", "count": 1, "distances_Å": {"Au–C": 2.013}, "bond_order": 0.89, "relaxed_force_constant_N_per_m": 255, "ligand's_intrinsic_charge_e": 0.02}], "angles_degrees": {"C–Au–C": [90, 94, 176]}, "centre's_charge_e": {"intrinsic": 0.9, "Bader": 0.42}, "dipole_moment_D": 0.74, "highest_filled_level_eV": -6.49, "orbital_gap_eV": 3.96, "zero_point_energy_kJ_per_mol": 282.2, "entropy_at_298_K_J_per_mol_K": 374, "strongest_harmonic_infrared_bands_[cm⁻¹,km/mol]": [[505, 136], [3008, 46], [3087, 36], [3092, 36], [3118, 40]], "atoms_Å": "Au 0.000 0.000 0.000; C -0.907 1.196 1.446; H -0.396 1.160 2.411; H -0.978 2.241 1.136; H -1.928 0.822 1.597; C 1.737 0.982 0.265; H 1.510 2.037 0.142; H 2.047 0.755 1.282; H 2.440 0.614 -0.476; C 0.785 -1.257 -1.460; H 1.640 -1.835 -1.098; H 1.098 -0.709 -2.353; H 0.007 -1.970 -1.762"}}, {"species": "NMe3", "name": "trimethylamine", "formula": "C3H9N", "smiles": "CN(C)C", "spin": "singlet"}], "run_times": ["search over shapes, conformers and spins, with the learned potential OrbMol-v2, 3 runs (13 to 26 atoms): 18 to 326 s each on 4 vCPUs (AMD EPYC).", "PBE0-D3(BJ) relaxations and vibrations, in the DFT code (26 atoms): 333 s on 16 vCPUs (AMD EPYC).", "single points in four functionals, with PBE0's charges and bond orders, in the DFT code (26 atoms): 211 s on 16 vCPUs (AMD EPYC).", "PBE0-D3(BJ) relaxations and vibrations, in the DFT code (13 atoms): 143 s on 8 vCPUs (AMD EPYC).", "single points in four functionals, with PBE0's charges and bond orders, in the DFT code (13 atoms): 111 s on 8 vCPUs (AMD EPYC).", "PBE0-D3(BJ) relaxations and vibrations, in the DFT code (13 atoms): 19 s on 4 vCPUs (AMD EPYC).", "single points in four functionals, with PBE0's charges and bond orders, in the DFT code (13 atoms): 40 s on 4 vCPUs (AMD EPYC).", "PBE0 single points without and with spin–orbit coupling, in the DFT code (26 atoms): 29 s on 8 vCPUs (AMD EPYC).", "CCSD(T) in a triple-zeta basis, and MP2 in a quadruple-zeta one, in the DFT code (26 atoms): 41 s on one H200.", "PBE0 single points without and with spin–orbit coupling, in the DFT code, 2 runs (13 atoms): 5 to 10 s each on 4 vCPUs (AMD EPYC).", "CCSD(T) in a triple-zeta basis, and MP2 in a quadruple-zeta one, in the DFT code (13 atoms): 94 s on 16 vCPUs (AMD EPYC).", "CCSD(T) in a triple-zeta basis, and MP2 in a quadruple-zeta one, in the DFT code (13 atoms): 22 s on 8 vCPUs (AMD EPYC).", "PBE0-D3(BJ) single points of the two unrelaxed fragments, in the DFT code (13 atoms): 8 s on 8 vCPUs (AMD EPYC)."]}